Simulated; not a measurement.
{"film": "amorphous InGaZnO₄ (cooled at 3 K/ps)", "defect": "an added H₂ molecule", "series": "H₂ molecules in amorphous InGaZnO₄ (cooled at 3 K/ps), from site to site", "method": "Plane-wave PAW DFT in our DFT code, at the one k-point (¼, ¼, ¼) and at the film's own fixed lattice. r²SCAN found the structures, with the middle of a smooth cutoff at 330 eV in the searches and then at 540 eV. HSE06, DD-PBE0 and HISS are single points at those structures, at 510 eV. DD-PBE0 has 1/ε∞ = 0.275 of exact exchange, by the film's calculated ε∞, and HISS is a double range-separated hybrid. An even number of electrons was relaxed without spin, and then tested for a lower magnetic state in r²SCAN, but in the hybrids only at saddles with a narrow gap. \"HSE06, relaxed\" is no single point, but has each structure converged again in HSE06. At each charge DFT relaxed starting structures about the site, and for a full shell that stayed there a learned potential proposed more. The lowest form at the site was taken, which needn't be the lowest in the cell. Where hops were searched, it then settled, step by step, into any lower minimum that it reaches with its electrons kept, either over less than 0.2 eV or, if that minimum is no hop away, by a way no higher than its lowest hop. Values are for the settled form unless they say otherwise. Only intact H₂ was searched, and a split pair may lie lower. Its turning is treated as a harmonic vibration, which is crude in a wide void. A formation energy has the Fermi level at the conduction edge, counts O from ½O₂ and H from ½H₂ at rest, and has Kumagai and Oba's correction for a charge's images. A level (q/q′) is the Fermi level at which those charges tie. Levels are counted from the same method's conduction edge in the perfect cell, with its atoms at rest, so a negative one is in the gap and a positive one in the band. That edge is at Γ, from a 2×2×2 mesh. Electrons that spread over more than a quarter of the atoms are the band's, and give no value. Atoms' shares and charges, lengths and harmonic wavenumbers are r²SCAN's. A free energy adds the ideal gas and three modes for each atom that comes or goes, and no other change in the film's vibrations or edges. To see whether the glass itself had relaxed, each full shell's form was undone, with any missing O put back in the best of up to 25 holes. A form one hop away wasn't, and may include such a gain. It's the end of one of the lowest few hops, and others may end lower. In, Ga and Zn count as bonded to O within 2.65, 2.35 and 2.5 Å, and to H within 2.45, 2.2 and 2.25. A bond to O is broken or made if it passes that by 0.15 Å on both sides. Coordinates are in Å from the O, the vacant site, the H or the middle of two H.", "film's_making": "The film is modelled by 8 cubic, periodic and stoichiometric cells of 168 atoms, with no surface and no hydrogen of their own. A learned potential cooled each from a melt, at 3 K/ps from 1,900 to 700 K, at no pressure. r²SCAN relaxed the cells to zero pressure, though a cube keeps a shear stress of about 1 GPa, and aged them: it put a vacancy (neutral, and +2) or a proton at each O, or a hydride beside each metal atom, relaxed, undid that and relaxed again, and kept any form that was over 0.04 eV lower with no O–O or metal–metal bond. A wider search can still find lower ones. A sputtered or ALD film isn't made so, and its structure may differ.", "known_errors": "At 34 sites r²SCAN's search was repeated with twice the effort and another seed. Of their 60 forms, 49 kept their energy within 0.05 eV. Seven came out lower, by up to 0.4 eV (about 30% of r²SCAN's gap), and four higher, by up to 0.75. Forms in five compositions were relaxed again in cells eight times as large, in r²SCAN at the lower cutoff and with no new search. Some bare vacancies then gave their electrons to the band, and fell by 0.4 to 1.5 eV (30% of r²SCAN's gap or more), so the small cell can hold forms that a film wouldn't. They were all three neutral ones whose filled level lay within 0.3 eV of the conduction edge, three of 13 from there to 0.7, and seven of nine at +1 within 0.6, but none of 13 deeper forms. With electrons kept at the defect, 39 levels moved by 0.05 eV (root mean square; 4% of that gap), and 81 formation energies by 0.06, but 20 others, in which more than five atoms move over 0.5 Å, by 0.18 (15%). At the same structures, 16 r²SCAN levels differed in VASP by 0.04 eV, and 40 formation energies by 0.07 (root mean squares; 3 and 5% of the gap). From each method's conduction edge, 29 levels lay on average 0.57 eV higher in r²SCAN than in the RPA with G₀W₀'s edge, and 0.40 higher in HSE06 (19 and 14% of G₀W₀'s gap). DD-PBE0's and HISS's differed from the RPA's by 2 and 5% of it (root mean squares), though their gaps are 17% wider.", "lab_check": "We found no measured energy of H₂ in such a film, so that is unchecked. In crystalline ZnO, r²SCAN's harmonic H–H stretch was 1.4% under the one that measured lines imply.", "cell": {"atoms": "In24 Ga24 Zn24 O96", "side_Å": 12.85, "film's_density_g/cm³": 5.88}, "site": "cell 3, site 87, an O that was chosen beside its cell's widest void", "cell's_gap_eV": {"r²SCAN": 1.47, "HSE06": 2.58, "DD-PBE0": 3.52, "HISS": 3.5, "HSE06, relaxed": 2.67}, "charges": [{"charge": "0", "starting_structures": "33, of which 6 went to another place or bonding", "hydrogen_is": "H₂", "hydrogen": [{"nearest_O_Å": 2.098, "other_H_Å": 0.753, "Bader_charge_e": 0.05}, {"nearest_O_Å": 2.533, "other_H_Å": 0.753, "Bader_charge_e": -0.06}], "from_the_chosen_site_Å": 2.59, "film's_change": {"furthest_move": "O by 0.08 Å"}, "atoms_within_3.5_Å_xyz": "H 0.16 -0.10 -0.32; H -0.16 0.10 0.32; Zn 1.85 -0.69 1.24; O 1.29 -0.36 -2.07; Zn -2.28 -0.98 -0.60; O -1.12 2.24 -0.95; O -2.59 0.34 1.00; O 1.59 -2.31 0.09; O 0.22 -0.86 2.78; O 2.00 1.13 1.89; O -1.49 -2.58 0.10; Zn -1.53 0.14 2.69; Zn 1.91 1.42 -2.17; Ga -2.57 1.99 0.17; O -2.60 0.27 -2.07; Ga 2.53 -1.67 -1.44; Ga 0.11 -3.32 0.51", "H's_wavenumbers_cm⁻¹": [4200, 659, 493, 459, 393, 261], "formation_energy_eV": {"r²SCAN": 0.13, "HSE06": 0.24, "DD-PBE0": 0.22, "HISS": 0.17, "HSE06, relaxed": 0.24}, "to_add_for_a_free_energy_eV": {"for its H, against 0.05 bar of H₂": {"100 °C": 0.6, "250 °C": 0.81, "400 °C": 1.02}}}], "note_on_the_runs": "A run of rough relaxations has up to four, with the time of all and the steps of the longest.", "run_times": ["rough r²SCAN relaxations of a search, in our DFT code, 11 runs (168 to 170 atoms): 45 to 471 s each on 8 vCPUs (AMD EPYC).", "relaxations with a learned potential, and not DFT (170 atoms): 3 s on one shared H100.", "r²SCAN relaxation and single point, in our DFT code, 2 runs (168 to 170 atoms): 168 to 217 s each on 8 vCPUs (AMD EPYC).", "single points in HSE06, DD-PBE0, HISS, with the search for lower states, in our DFT code, 2 runs (168 to 170 atoms): 37 to 49 s each on one H200.", "HSE06 relaxation and single point, in our DFT code, 2 runs (168 to 170 atoms): 23 to 26 s each on one H200.", "r²SCAN force constants by finite differences, in our DFT code (170 atoms): 470 s on 8 vCPUs (AMD EPYC).", "the molecule H₂ in each method, in our DFT code (2 atoms): 149 s on 8 vCPUs (AMD EPYC).", "single points in r²SCAN, HSE06, DD-PBE0, HISS, with the search for lower states, in our DFT code (168 atoms): 117 s on one H200.", "single points in HSE06, with the search for lower states, in our DFT code (168 atoms): 40 s on one H200."]}